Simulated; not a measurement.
{"formula": "Ca3Zn9Ge2", "space_group": "Immm", "property": "electric field gradients and quadrupole couplings", "method": {"name": "r²SCAN", "program": "dft", "known_error": "In our tests on 74 crystals, 83 quadrupole couplings of various elements lay typically 10% from the measured ones, and within 25% four times in five, though small ones can be far off."}, "notes": ["The gradients are for atoms at rest. Vzz is the tensor's principal value of largest size. A coupling is the size of eQVzz/h, for the isotope's tabulated quadrupole moment Q (Stone, IAEA, INDC(NDS)-0833, 2021). A site's number counts its element's sites in the structure's order."], "caution": "Some of these results are doubtful; see the notes after them.", "structure": {"cell": {"a": 4.264, "b": 9.708, "c": 12.474}, "sites": [["Ca", "2a", 0, 0, 0], ["Ca", "4i", 0, 0, 0.3092], ["Zn", "2d", 0.5, 0, 0.5], ["Zn", "8l", 0, 0.2771, 0.1391], ["Zn", "8l", 0, 0.3687, 0.3349], ["Ge", "4h", 0, 0.2111, 0.5]], "relaxed_in": "r²SCAN", "starting_structure": "a calculated one from the Alexandria database"}, "values": {"sites": {"Ca1": {"Vzz_1e21_V_per_m2": -1.66, "asymmetry": 0.69, "isotope": "43Ca", "quadrupole_coupling_size_MHz": 1.64, "highest_NQR_line_MHz": 0.334}, "Ca2": {"Vzz_1e21_V_per_m2": -1.18, "asymmetry": 0.97, "isotope": "43Ca", "quadrupole_coupling_size_MHz": 1.17, "highest_NQR_line_MHz": 0.225}, "Zn1": {"Vzz_1e21_V_per_m2": -3.7, "asymmetry": 0.62, "Vzz_axis": "along c", "isotope": "67Zn", "quadrupole_coupling_size_MHz": 10.9, "highest_NQR_line_MHz": 3.07}, "Zn2": {"Vzz_1e21_V_per_m2": -2.34, "asymmetry": 0.5, "Vzz_axis": "at 58° to its shortest bond (to Zn)", "isotope": "67Zn", "quadrupole_coupling_size_MHz": 6.91, "highest_NQR_line_MHz": 1.98}, "Zn3": {"Vzz_1e21_V_per_m2": -1.65, "asymmetry": 0.57, "Vzz_axis": "at 38° to its shortest bond (to Zn)", "isotope": "67Zn", "quadrupole_coupling_size_MHz": 4.86, "highest_NQR_line_MHz": 1.38}, "Ge": {"Vzz_1e21_V_per_m2": 5.81, "asymmetry": 0.04, "isotope": "73Ge", "quadrupole_coupling_size_MHz": 27.5, "highest_NQR_line_MHz": 4.59}}}, "ground_state": {"method": "r²SCAN", "program": "dft", "energy_above_hull_meV_per_atom": 140, "magnetic_order": "none"}, "notes_on_the_results": {"notes": ["At Ca1, Ca2 and Ge, a coarser mesh of k-points may change the gradient by up to a quarter, or by 0.04 × 10²¹ V/m² where it is small.", "Where the asymmetry is near 1, Vzz's sign and axis say little."]}, "run_times": {"this_property": ["r²SCAN single point with electric field gradients, 2 runs (14 atoms): 13 s (375 k-points) and 40 s (675 k-points) on 16 vCPUs (Intel Xeon)."]}}